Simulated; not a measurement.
{"fragment": "CH2C(C)NH2", "formula": "C3H4N", "face": "Co(0001)", "about": "Part of a network of reactions for the thermal atomic layer deposition of Co on itself. The slab was cut from the crystal at rev-vdW-DF2's lattice (a = 2.478, c = 4.003 Å), and is 6.0 Å thick, with its lowest 50% of atoms held. It's a magnet in rev-vdW-DF2, with up to 1.7 μB on an atom, and the learned potentials that proposed its structures take no spin. In rev-vdW-DF2's tests of this slab with Cl, CO and an adatom, a finer k-mesh than the energies' moved an energy of adsorption by up to 0.02 eV (1.2%), a wider cell (where the site was the same) by 0.01 eV (0.7%), and more held layers by 0.02 eV (0.9%), where the percentages are of those energies' mean size. r²SCAN+rVV10 makes the clean slab a stronger magnet than rev-vdW-DF2 does (1.80 μB an atom against 1.67), and can stand apart on it: counted from CH₄ and H₂, it puts a C atom 0.67 eV higher, against at most 0.13 on the pure metals without spin.", "method": "Plane-wave PAW DFT. rev-vdW-DF2 made the structures and vibrations, from starts that learned potentials proposed, and r²SCAN+rVV10, optB88-vdW and RPBE are single points on those structures. optB88-vdW is close kin to rev-vdW-DF2, so their agreement shows little, and RPBE has no dispersion, so it binds large fragments too weakly. A star marks what is adsorbed. Each fragment is alone in its cell on a clean face, where a film that grows is crowded and rough. Energies are electronic, with no zero-point energy unless they say so. The slab is Co64, with its lowest 32 atoms held, in a cell of 0.85 nm² by 22.5 Å, with a dipole correction. Its k-mesh is 2×2 shifted for structures and 3×3 shifted for energies, which are extrapolated from a Gaussian smearing of 0.2 eV. Each energy had a search for lower electronic states. rev-vdW-DF2's also tested for a magnet, and the other methods have spin only where it found one. Free molecules and solids were relaxed in rev-vdW-DF2 too, in cells and meshes of their own, and each method has one cutoff for them and the slab. Atoms count as bonded within 1.22 times the sum of their covalent radii plus 0.1 Å, and hollows of different stacking aren't told apart. Wavenumbers are with the slab held still, so by the reduced mass the stretch of a bond to one of its atoms is too low, by up to about half where that atom is much the lighter.", "search": "The learned potential PET-MAD relaxed 112 starts, which were made by docking it at random sites. It then tried 64 changes to the lowest. Another learned potential relaxed 144 more starts. DFT relaxed 5 of the proposed structures.", "known_errors": ["Against 9 binding energies of H, O and small molecules on Ru, Rh and Ir, derived from measurements, the mean absolute error was 0.33 eV (29% of the mean size) in rev-vdW-DF2, 0.49 (43%) in r²SCAN+rVV10, 0.33 (29%) in optB88-vdW and 0.29 (25%) in RPBE. In rev-vdW-DF2, all of them were too strong. RPBE's error is mostly that of NH₃ and two alkanes, which it binds too weakly or not at all. In rev-vdW-DF2, 7 differences between them of over 0.2 eV (0.61 on average) were 25% off, and 100% had the right sign. So rev-vdW-DF2 missed our pass mark (0.2 eV and 25%, with differences under 50% off and 85% right in sign). Trends between faces are barely tested. No measured case had a halogen, a precursor or a large ligand, or was on Mo or a compound.", "A random 75 early fragments were searched again, about three times as hard and from another seed. In rev-vdW-DF2 that found a state over 0.1 eV lower (3% of a mean formation energy) in 6 of them, by at most 0.8 eV. The larger ones among them had had about 50 to 65 starts on PET-MAD, where later ones have 112."], "first_starts_that_became_something_else_on_PET-MAD": {"CCH2CNH2*": 2, "cyclo[C(NH2)CCH2]*": 1}, "formation_energy_eV": {"reaction": "3 CH4(g) + NH3(g) → CH2C(C)NH2* + 5.5 H2(g)", "rev-vdW-DF2": 3.16, "r²SCAN+rVV10": 3.78, "optB88-vdW": 3.27, "RPBE": 4.77, "range": "1.61 eV, 43% of their mean size (0.62 eV without RPBE)", "signs": "agree"}, "in_rev-vdW-DF2": {"bonded": "C to 3 Co; C to 1 Co; C to 2 Co", "bonds_to_the_slab_Å": {"C1–Co(s)": [1.85, 1.86, 1.94], "C2–Co(s)": [2.1], "C3–Co(s)": [2.15, 2.24]}, "own_bonds_Å": {"C1–C2": 1.43, "C2–C3": 1.46, "C3–H4": 1.13, "C3–H5": 1.1, "C2–N6": 1.37, "N6–H7": 1.02, "N6–H8": 1.02}, "bader_charge_e": -0.62, "bader_charges_e": {"C1": -0.53, "C2": 0.41, "C3": -0.27, "H4": 0.03, "H5": 0.03, "N6": -1.08, "H7": 0.39, "H8": 0.4}, "work_function_eV": {"clean": 5.21, "with_it": 4.28}, "d_band_centre_of_the_bonded_atoms_when_clean_eV": -1.39, "moment_of_the_cell_μB": {"clean": 106.89, "with_it": 104.42}, "largest_move_of_a_slab_atom_Å": 0.1, "wavenumbers_cm-1": "98 126 201 270 318 404 411 527 533 553 592 687 907 998 1003 1077 1290 1334 1405 1581 2630 2957 3415 3532", "poses_and_their_eV_above_it_on_the_structures_mesh": [["C to 3 Co; C to 1 Co; C to 2 Co", 0.0], ["C to 3 Co; C to 1 Co (×2); N to 1 Co", 0.04], ["C to 3 Co; C to 1 Co (×2); N to 1 Co", 0.12]], "structure_Å": "C1 0.00 0.00 1.20; C2 -0.11 1.09 2.11; C3 -1.21 2.00 1.81; H4 -2.21 1.50 1.93; H5 -1.20 2.96 2.36; N6 0.80 1.33 3.11; H7 0.84 2.27 3.50; H8 1.70 0.86 3.03; Co(s) -1.27 -0.69 0.03; Co(s) -0.01 1.58 0.08; Co(s) 1.29 -0.66 0.06; Co(s) -2.50 1.53 0.03"}, "run_times": ["a search for a fragment's poses with the learned potential PET-MAD (72 atoms): 295 s on 16 vCPUs (AMD EPYC).", "relaxations with a learned potential, and not DFT (72 atoms): 20 s on one shared H100.", "rev-vdW-DF2 relaxation of a slab, 6 runs (64 to 72 atoms): 82 to 208 s each on 16 vCPUs (AMD EPYC, Intel Xeon).", "rev-vdW-DF2 single point on a slab, with a search for lower electronic states, 4 runs (64 to 72 atoms): 138 to 294 s each on 16 vCPUs (Intel Xeon).", "r²SCAN+rVV10 single point on a slab, with a search for lower electronic states, 2 runs (64 to 72 atoms): 241 to 287 s each on 16 vCPUs (AMD EPYC).", "optB88-vdW single point on a slab, with a search for lower electronic states, 2 runs (64 to 72 atoms): 230 to 277 s each on 16 vCPUs (AMD EPYC, Intel Xeon).", "RPBE single point on a slab, with a search for lower electronic states, 2 runs (64 to 72 atoms): 124 to 180 s each on 16 vCPUs (AMD EPYC, Intel Xeon).", "rev-vdW-DF2 force constants of an adsorbate by finite differences in the DFT code, 2 runs (72 atoms): 712 to 846 s each on 16 vCPUs (AMD EPYC, Intel Xeon)."]}